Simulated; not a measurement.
{"formula": "Y2MnAg", "space_group": "P4/mmm", "property": "orbital make-up of the electronic states", "method": {"name": "r²SCAN, with Löwdin's projections of the states", "program": "our DFT code", "known_error": "In our tests on 61 crystals, our DFT code and VASP agreed within 0.05 eV on a centre and 1 point on a share nine times in ten, but another choice of orbitals often changes a share by 10 to 60% of itself, and typically moves a centre by 0.1 eV, or by 0.3 for an early metal's d and 0.7 for a metal's p."}, "notes": ["Our DFT code projects the states on free atoms' orbitals, made orthogonal by Löwdin's method, and our own script averages over energy, so counts and shares are approximate.", "A shell's centre is the mean energy of the middle 80% of its filled states, over all its element's atoms, and its marks are the means around their 10% and 90% points. Its count includes its share of the bonds, so a formally empty shell has one too.", "Energies are from the Fermi level, and states are counted down to −12 eV, or −17 for Y 4d. A shell may have gaps between its marks, so its centre is a mean and needn't be a level. Weight in a distant band can pull a mark far out, and the centre too.", "Densities of states are of both spins, and are converged to about 5%, except beside narrow peaks and in dips. Those at the Fermi level are averaged over about 0.1 eV, so beside a steep edge they take in its tail.", "The rest of the states lies in shells that aren't named, such as most elements' outer s, or in no orbital, as between the atoms. Most metals' empty p shells aren't projected on, so their neighbours' counts and shares take in part of that weight.", "The d shell of Y is wide enough to take in part of the neighbours' states, so its weight in the filled states and at the Fermi level can be too high.", "The remaining notes are on the crystal's structure and ground state.", "r²SCAN can give a metal moments that are too large, or that the real one lacks, and can choose the wrong order."], "values": {"filled_shells": {"Y 4d": {"electrons_per_atom": 2.3, "centre_eV": -1.64, "lower_mark_eV": -4.3, "upper_mark_eV": -0.2}, "Mn 3d": {"electrons_per_atom": 5.4, "centre_eV": -3.43, "lower_mark_eV": -3.9, "upper_mark_eV": -1.6}, "Ag 4d": {"electrons_per_atom": 9.7, "centre_eV": -5.2, "lower_mark_eV": -5.5, "upper_mark_eV": -4.8}}, "states_at_the_fermi_level_per_eV_per_atom": 0.79, "mean_states_per_eV_per_atom_in_ranges_from_the_fermi_level": {"−1.5 to 0 eV": 0.71, "−0.3 to 0 eV": 0.77, "0 to 0.3 eV": 0.85, "0 to 1.5 eV": 1.02}, "shares_at_the_fermi_level_percent": {"Y 4d": 58, "Mn 3d": 18, "Ag 4d": 2, "the rest": 22}, "states_at_the_fermi_level_per_eV_per_atom_of_its_element": {"Y 4d": 0.91, "Mn 3d": 0.55, "Ag 4d": 0.069}}, "structure": {"cell": {"a": 3.627, "c": 7.238}, "sites": [["Y", "2g", 0, 0, 0.2464], ["Mn", "1c", 0.5, 0.5, 0], ["Ag", "1d", 0.5, 0.5, 0.5]], "relaxed_in": "r²SCAN", "starting_structure": "a calculated one from the Alexandria database"}, "ground_state": {"method": "r²SCAN", "program": "our DFT code", "energy_above_hull_meV_per_atom": 41, "magnetic_order": "ferromagnetic"}, "notes_on_the_results": {"notes": ["Within 1.5 eV of the Fermi level the density of states, per eV and atom and averaged over about 0.1 eV, is highest (1.53) at +1.00 eV. It stays above half of that from −0.08 to +1.18 eV. Within 1.5 eV of the Fermi level it is lowest (0.38) at the lower end of that range."]}, "run_times": {"this_property": ["Our DFT code, r²SCAN single point with density of states (4 atoms, 500 k-points, 2,916-point k-mesh for the density of states, spin-polarised): 92 s on 4 vCPUs (Intel Xeon)."]}}